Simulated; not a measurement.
{"formula": "TiPtSn", "space_group": "F-43m", "property": "relaxed structure and ground state", "method": {"name": "rVV10", "program": "VASP 6.6.1", "in_general": "The crystal is relaxed with density functional theory in VASP, a plane-wave PAW code, using rVV10, a nonlocal van der Waals functional, with spin. DFT starts from a learned potential's guess (PET-MAD or PET-OMat) where that lies near the starting structure, and from the starting structure too where the guess goes far. A few collinear magnetic orders are tried wherever a moment survives, and the relaxation keeps the starting symmetry unless such an order lowers it. All this is at 0 K, for perfectly ordered crystals, without zero-point energy, spin–orbit coupling or a Hubbard U. VASP gives the energies, forces and stresses, and our own optimiser moves the atoms and the cell, with the stress corrected for the finite cutoff."}, "values": {"volume_Å3_per_atom": 20.62, "density_g_per_cm3": 9.71, "formation_energy_eV_per_atom": -0.746, "band_gap_eV": 0.75, "least_direct_gap_eV": 1.39, "magnetic_order": "none"}, "structure": {"cell": {"a": 6.278}, "sites": [["Ti", "4a", 0, 0, 0], ["Pt", "4c", 0.25, 0.25, 0.25], ["Sn", "4b", 0.5, 0.5, 0.5]], "relaxed_in": "rVV10", "starting_structure": "a measured one from the Crystallography Open Database", "before_relaxation": {"space_group": "F-43m", "cell": {"a": 6.16}, "sites": [["Ti", "4a", 0, 0, 0], ["Pt", "4c", 0.25, 0.25, 0.25], ["Sn", "4b", 0.5, 0.5, 0.5]]}}, "measured": ["Measured at an unlisted temperature: a = 6.160 Å (Palstra et al., Journal of Magnetism and Magnetic Materials 67, 331, 1987; COD 1522660). The relaxed volume is 5.9% larger."], "notes_on_the_results": {"notes": ["Relaxed TiPtSn: space group F-43m, 3 atoms in the primitive cell, 20.62 Å³ per atom, 9.71 g/cm³", "Neighbours: Ti has 4 Pt at 2.72 Å and 6 Sn at 3.14 Å. Pt has 4 Sn at 2.72 Å and 4 Ti at 2.72 Å. Sn has 4 Pt at 2.72 Å and 6 Ti at 3.14 Å.", "Formation energy: −0.746 eV per atom, from hcp Ti (space group P6_3/mmc), fcc Pt (space group Fm-3m) and grey Sn (space group Fd-3m).", "Magnetism: no moments survive from a start with parallel spins.", "Band gap (rVV10): 0.75 eV, indirect, from Γ to X. The least direct gap is 1.39 eV, at a point near k = (0.27, 0.27, 0). Here k is in the reciprocal axes of the conventional cell."]}, "run_times": {"this_calculation": ["VASP, rVV10 single point, 3 runs (3 atoms): from 22 s (7×7×7 k-mesh) to 38 s (8×8×8 k-mesh) on 16 vCPUs, summing to 88 s.", "The learned potential PET-OMat, finite-difference Hessian to precondition DFT's relaxation (3 atoms): 15 s on 4 vCPUs (AMD EPYC).", "VASP, rVV10 relaxation (3 atoms, 6×6×6 k-mesh, 3 steps): 63 s on 16 vCPUs (AMD EPYC).", "VASP, rVV10 single point with band energies (3 atoms, 7×7×7 k-mesh, bands at 96 k-points): 54 s on 16 vCPUs (AMD EPYC).", "Together these used 56 vCPU-minutes."]}}